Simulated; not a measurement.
{"material": "amorphous Ta₀.₆Ti₀.₄O₂.₃ on GaAs", "family": "amorphous insulators on silicon, germanium and other cubic channels", "design": {"channel": "GaAs", "host": "Ta", "guest": "Ti", "share": 0.4, "nitrogen": 0}, "what": "one periodic stack of amorphous Ta₀.₆Ti₀.₄O₂.₃ and GaAs(001), with two interfaces", "formula": "Ga48Ta24Ti16As40O104", "method": "A stack is periodic, with two abrupt interfaces on GaAs(001), and has no native oxide, interlayer, hydrogen or fixed charge. Both of the channel's faces end in Ga. The insulator has just enough extra anions to take the electrons of the faces' cut bonds. The insulator was melted and quenched between the faces by the learned potential PET-MAD, with every mass set to 25 u, under restraints that keep the channel whole, its back bonds free of anions, the anions apart and the film unpolarised. Then r²SCAN relaxed it for up to about eight steps at one k-point, with the channel's inner planes held, and lined up the two sides by the potentials at their atoms. The insulator's edges are medians over 6 cells of the glass alone, which PET-MAD quenched and r²SCAN relaxed. They are from PBE0 with 1/ε∞ of exact exchange, in one snapshot of PET-MAD's zero-point and 300 K vibrations. The channel's edges are HSE06's at r²SCAN's lattice, with the valence edge raised as spin–orbit coupling raises r²SCAN's. The code is our DFT code, but for the channel's lattice and spin–orbit shift and the glass's ε∞, which are VASP's.", "check_against_measurements": {"summary": "This method failed its check, against internal photoemission from one group on 12 channels and photoemission from seven groups on silicon. Between channels, a change in the insulator's conduction edge over the channel's valence edge was 0.68 eV off (root mean square), where 0.5 was allowed and predicting no change gives 0.70. A change of insulator was 0.69 eV off for electrons, against 0.64, and 0.87 for holes, against 0.92. Without silica, both were about twice as far off as predicting no change. Against internal photoemission, the conduction edges of insulators other than silica lay 0.5 eV too low on silicon, on average, and 0.5 eV too high on germanium. Barriers for holes were 0.7 eV too high on average, and Al₂O₃'s and HfO₂'s on silicon 0.9 to 2.3 eV too high. Nine of the alloy channels weren't compared, SiGe among them. The channel's gap, which the barrier for electrons subtracts, is unchecked, as are the density, the permittivity and the bonds.", "properties": {}}, "caveats": ["The potential feels no long-range field, and it sets where the ions near the interface end up, and so the interface's dipole. Melting eight pairs again in r²SCAN moved their mean barriers by up to 0.7 eV, and the standard errors leave that out.", "A stack has a gap if r²SCAN gives it over 0.3 eV at its one k-point. The others are averaged in, and the mean is unsound if they are the majority.", "By our own rule, a cell is partly crystallised if its cations' strongest Bragg peak is over half a perfect crystal's. Glassy ones have 0.15 to 0.4 of it, and some lie between.", "The hybrid's gaps of these glasses can miss those of real films by about 2 eV either way. Silica's is 9.9 eV against a measured 8.9 (Afanas'ev and Stesmans, 2000)."], "this_stack": {"electron_barrier_ev": 0.655, "hole_barrier_ev": 3.416, "r2scan_gap_at_one_k_point_ev": 0.918}, "mean_of_all_stacks": {"electron_barrier_ev": 0.857, "hole_barrier_ev": 3.214, "percent_with_a_gap": 100.0}, "partly_crystallised": false, "strongest_bragg_peak_of_the_cations": 0.211, "mean_atom_of_the_channel_faces": {"bonds_to_insulator_anions": 2.062, "bonds_to_insulator_cations": 0.062, "bonds_along_the_face": 0.0, "share_with_under_four_bonds": 0.0}, "largest_force_left_ev_angstrom": 0.123, "quench_ps": 13.8, "structure_from_learned_potential": {"lattice_angstrom": [[11.336, 0.0, 0.0], [0.0, 11.336, 0.0], [0.0, 0.0, 33.475]], "sites_fractional": [["Ga", 0.0355, 0.0308, 0.4216], ["Ga", 0.234, 0.232, 0.4207], ["Ga", 0.0594, 0.5438, 0.4232], ["Ga", 0.2589, 0.7484, 0.4177], ["Ga", 0.4676, 0.9734, 0.4321], ["Ga", 0.7747, 0.2287, 0.4356], ["Ga", 0.5128, 0.5278, 0.4259], ["Ga", 0.7199, 0.7372, 0.4219], ["As", 0.1371, 0.3848, 0.38], ["As", 0.3748, 0.1144, 0.3826], ["As", 0.1311, 0.8811, 0.3802], ["As", 0.3837, 0.624, 0.3768], ["As", 0.6302, 0.3668, 0.3918], ["As", 0.8848, 0.1329, 0.3812], ["As", 0.6192, 0.8867, 0.3832], ["As", 0.8777, 0.625, 0.3864], ["Ga", 0.0056, 0.2595, 0.3392], ["Ga", 0.2527, 0.0006, 0.3374], ["Ga", 0.9976, 0.7521, 0.3409], ["Ga", 0.2557, 0.5019, 0.3365], ["Ga", 0.5041, 0.2506, 0.3429], ["Ga", 0.7532, 0.0064, 0.3404], ["Ga", 0.5056, 0.7571, 0.3382], ["Ga", 0.7511, 0.4951, 0.3433], ["As", 0.125, 0.125, 0.2963], ["As", 0.375, 0.375, 0.2963], ["As", 0.125, 0.625, 0.2963], ["As", 0.375, 0.875, 0.2963], ["As", 0.625, 0.125, 0.2963], ["As", 0.875, 0.375, 0.2963], ["As", 0.625, 0.625, 0.2963], ["As", 0.875, 0.875, 0.2963], ["Ga", 0.0, 0.0, 0.254], ["Ga", 0.25, 0.25, 0.254], ["Ga", 0.0, 0.5, 0.254], ["Ga", 0.25, 0.75, 0.254], ["Ga", 0.5, 0.0, 0.254], ["Ga", 0.75, 0.25, 0.254], ["Ga", 0.5, 0.5, 0.254], ["Ga", 0.75, 0.75, 0.254], ["As", 0.125, 0.375, 0.2117], ["As", 0.375, 0.125, 0.2117], ["As", 0.125, 0.875, 0.2117], ["As", 0.375, 0.625, 0.2117], ["As", 0.625, 0.375, 0.2117], ["As", 0.875, 0.125, 0.2117], ["As", 0.625, 0.875, 0.2117], ["As", 0.875, 0.625, 0.2117], ["Ga", 0.0, 0.25, 0.1693], ["Ga", 0.25, 0.0, 0.1693], ["Ga", 0.0, 0.75, 0.1693], ["Ga", 0.25, 0.5, 0.1693], ["Ga", 0.5, 0.25, 0.1693], ["Ga", 0.75, 0.0, 0.1693], ["Ga", 0.5, 0.75, 0.1693], ["Ga", 0.75, 0.5, 0.1693], ["As", 0.125, 0.125, 0.127], ["As", 0.375, 0.375, 0.127], ["As", 0.125, 0.625, 0.127], ["As", 0.375, 0.875, 0.127], ["As", 0.625, 0.125, 0.127], ["As", 0.875, 0.375, 0.127], ["As", 0.625, 0.625, 0.127], ["As", 0.875, 0.875, 0.127], ["Ga", 0.9978, 0.9973, 0.085], ["Ga", 0.2493, 0.2529, 0.0839], ["Ga", 0.004, 0.4953, 0.0835], ["Ga", 0.2566, 0.7462, 0.0863], ["Ga", 0.4982, 0.9991, 0.0839], ["Ga", 0.7539, 0.2459, 0.0848], ["Ga", 0.5002, 0.4997, 0.0837], ["Ga", 0.7488, 0.755, 0.0832], ["As", 0.1259, 0.3701, 0.0378], ["As", 0.3695, 0.1256, 0.0413], ["As", 0.1357, 0.8749, 0.047], ["As", 0.3729, 0.6252, 0.0407], ["As", 0.6326, 0.3753, 0.0432], ["As", 0.8665, 0.1128, 0.0423], ["As", 0.6252, 0.8839, 0.0406], ["As", 0.888, 0.6316, 0.0426], ["Ga", 0.0055, 0.2187, 0.0013], ["Ga", 0.2293, 0.0099, 0.9998], ["Ga", 0.0356, 0.7404, 0.0028], ["Ga", 0.2351, 0.5195, 0.997], ["Ga", 0.5118, 0.2416, 0.0042], ["Ga", 0.7219, 0.0257, 0.9907], ["Ga", 0.5163, 0.7396, 0.001], ["Ga", 0.7515, 0.5155, 0.0042], ["O", 0.968, 0.7626, 0.8236], ["Ta", 0.2569, 0.6934, 0.5692], ["Ti", 0.0947, 0.5882, 0.9178], ["Ti", 0.554, 0.0051, 0.535], ["O", 0.0432, 0.439, 0.9178], ["O", 0.2213, 0.58, 0.7091], ["O", 0.3997, 0.8433, 0.8705], ["Ta", 0.8395, 0.2577, 0.6393], ["Ta", 0.0131, 0.987, 0.9332], ["O", 0.584, 0.5566, 0.8898], ["O", 0.4934, 0.0513, 0.4827], ["O", 0.7781, 0.5114, 0.9489], ["O", 0.1027, 0.6996, 0.5509], ["O", 0.4246, 0.5455, 0.476], ["Ta", 0.5743, 0.1904, 0.9165], ["Ti", 0.3744, 0.114, 0.5953], ["Ta", 0.9281, 0.6873, 0.5524], ["O", 0.0599, 0.9788, 0.8079], ["O", 0.3634, 0.6337, 0.8035], ["Ta", 0.0803, 0.2012, 0.5736], ["O", 0.291, 0.406, 0.6587], ["O", 0.3649, 0.3348, 0.5395], ["Ti", 0.4322, 0.4955, 0.7678], ["O", 0.3365, 0.024, 0.6388], ["O", 0.7192, 0.0144, 0.5371], ["O", 0.4413, 0.8969, 0.774], ["O", 0.5933, 0.6609, 0.4468], ["O", 0.451, 0.0627, 0.9157], ["Ti", 0.8003, 0.7716, 0.6338], ["Ti", 0.8085, 0.4488, 0.721], ["O", 0.4454, 0.3932, 0.7245], ["Ti", 0.2958, 0.4104, 0.5987], ["O", 0.019, 0.2743, 0.5296], ["Ta", 0.2338, 0.5254, 0.8316], ["O", 0.9656, 0.6686, 0.9039], ["O", 0.6855, 0.6363, 0.6133], ["Ta", 0.3284, 0.9648, 0.9017], ["O", 0.2922, 0.9369, 0.9568], ["O", 0.7125, 0.3251, 0.741], ["O", 0.0568, 0.7785, 0.7397], ["O", 0.9161, 0.68, 0.6072], ["O", 0.3953, 0.266, 0.6167], ["O", 0.1285, 0.6158, 0.7915], ["O", 0.248, 0.5871, 0.619], ["Ta", 0.4716, 0.4621, 0.5273], ["O", 0.3487, 0.4613, 0.8672], ["O", 0.7474, 0.7461, 0.9171], ["Ti", 0.6378, 0.6444, 0.9354], ["O", 0.5554, 0.8386, 0.5212], ["O", 0.674, 0.0817, 0.8873], ["O", 0.5465, 0.6206, 0.5305], ["O", 0.036, 0.4453, 0.4654], ["O", 0.7686, 0.15, 0.6801], ["Ta", 0.4425, 0.3359, 0.6721], ["Ta", 0.0878, 0.6173, 0.7391], ["O", 0.27, 0.8274, 0.6], ["O", 0.9101, 0.2918, 0.9654], ["O", 0.4844, 0.1834, 0.6932], ["O", 0.4799, 0.2776, 0.8818], ["O", 0.6271, 0.0686, 0.7443], ["Ta", 0.6463, 0.2007, 0.7116], ["O", 0.1447, 0.9436, 0.8974], ["O", 0.2305, 0.1272, 0.5703], ["O", 0.7395, 0.5766, 0.7591], ["Ta", 0.3519, 0.3601, 0.9119], ["O", 0.0136, 0.8539, 0.9649], ["O", 0.5664, 0.4425, 0.577], ["O", 0.2937, 0.4757, 0.9484], ["O", 0.7805, 0.1308, 0.6043], ["O", 0.4987, 0.6178, 0.7309], ["O", 0.5531, 0.4677, 0.8034], ["Ti", 0.5484, 0.9292, 0.7338], ["O", 0.4814, 0.1462, 0.5497], ["O", 0.1241, 0.6278, 0.9742], ["O", 0.3547, 0.7431, 0.6678], ["O", 0.7863, 0.6037, 0.844], ["O", 0.706, 0.8601, 0.5959], ["O", 0.5117, 0.9072, 0.6807], ["Ta", 0.8266, 0.955, 0.4888], ["O", 0.9936, 0.2315, 0.6227], ["O", 0.6178, 0.1469, 0.976], ["O", 0.6961, 0.3036, 0.9207], ["O", 0.4797, 0.9702, 0.5864], ["Ta", 0.624, 0.5807, 0.8372], ["O", 0.7843, 0.3915, 0.6112], ["O", 0.2838, 0.0615, 0.8571], ["O", 0.0298, 0.1311, 0.8955], ["O", 0.6482, 0.8159, 0.7466], ["O", 0.393, 0.8252, 0.4488], ["O", 0.1253, 0.1415, 0.4435], ["O", 0.8199, 0.329, 0.4752], ["Ta", 0.8402, 0.988, 0.5843], ["O", 0.8782, 0.3527, 0.6848], ["Ta", 0.6173, 0.7355, 0.5653], ["Ti", 0.4624, 0.7169, 0.4875], ["Ta", 0.0559, 0.2999, 0.8763], ["Ta", 0.398, 0.7948, 0.8158], ["O", 0.7704, 0.8222, 0.4657], ["Ta", 0.6425, 0.4775, 0.6255], ["Ti", 0.4369, 0.2254, 0.5002], ["O", 0.8905, 0.9099, 0.6308], ["O", 0.9281, 0.5327, 0.5328], ["Ti", 0.8396, 0.3718, 0.9271], ["O", 0.957, 0.5222, 0.7316], ["O", 0.3388, 0.5355, 0.5592], ["O", 0.1076, 0.4265, 0.841], ["O", 0.093, 0.0906, 0.9766], ["O", 0.6519, 0.9258, 0.9514], ["O", 0.755, 0.081, 0.4613], ["O", 0.5078, 0.7292, 0.946], ["Ta", 0.8627, 0.7439, 0.8659], ["O", 0.7108, 0.5273, 0.685], ["O", 0.3384, 0.7362, 0.5216], ["Ti", 0.0823, 0.8299, 0.7939], ["O", 0.7373, 0.8559, 0.8552], ["O", 0.4833, 0.5069, 0.651], ["O", 0.2163, 0.276, 0.9049], ["O", 0.1541, 0.6567, 0.4433], ["O", 0.6347, 0.6229, 0.9931], ["O", 0.4543, 0.2901, 0.9549], ["O", 0.2995, 0.4324, 0.7866], ["O", 0.1025, 0.2085, 0.831], ["Ti", 0.1237, 0.0619, 0.8503], ["Ti", 0.9412, 0.3948, 0.5013], ["O", 0.3368, 0.2566, 0.4625], ["O", 0.8975, 0.8668, 0.5401], ["O", 0.5604, 0.722, 0.8225], ["O", 0.5465, 0.3425, 0.4953], ["O", 0.7626, 0.6897, 0.5412], ["O", 0.9837, 0.0638, 0.5688], ["O", 0.1916, 0.6284, 0.8764], ["O", 0.9742, 0.9674, 0.468], ["O", 0.9146, 0.9032, 0.8928], ["Ta", 0.4115, 0.8719, 0.6341], ["Ti", 0.3287, 0.5881, 0.6666], ["O", 0.7528, 0.7498, 0.6827], ["Ta", 0.6563, 0.6621, 0.723], ["O", 0.4846, 0.746, 0.6007], ["O", 0.2357, 0.8253, 0.8098], ["O", 0.8481, 0.0328, 0.9473], ["Ta", 0.7434, 0.9412, 0.9061], ["O", 0.6171, 0.3275, 0.6597], ["O", 0.1599, 0.3543, 0.5888], ["O", 0.8931, 0.3256, 0.8763]]}, "structure_after_r2scan": {"lattice_angstrom": [[11.336, 0.0, 0.0], [0.0, 11.336, 0.0], [0.0, 0.0, 33.475]], "sites_fractional": [["Ga", 0.0332, 0.0333, 0.4209], ["Ga", 0.2319, 0.2314, 0.4181], ["Ga", 0.0566, 0.5391, 0.422], ["Ga", 0.2532, 0.7462, 0.4166], ["Ga", 0.466, 0.9718, 0.4292], ["Ga", 0.7661, 0.2272, 0.432], ["Ga", 0.5088, 0.5259, 0.4236], ["Ga", 0.7167, 0.7342, 0.4197], ["As", 0.1345, 0.3835, 0.3787], ["As", 0.3731, 0.1122, 0.381], ["As", 0.127, 0.8807, 0.3805], ["As", 0.3804, 0.6239, 0.3759], ["As", 0.6256, 0.3655, 0.3906], ["As", 0.8826, 0.1317, 0.3799], ["As", 0.6179, 0.8852, 0.3818], ["As", 0.875, 0.6213, 0.3862], ["Ga", 0.0042, 0.2577, 0.3382], ["Ga", 0.2496, 0.9975, 0.3369], ["Ga", 0.9956, 0.7497, 0.3407], ["Ga", 0.2539, 0.5009, 0.3357], ["Ga", 0.5017, 0.2491, 0.3418], ["Ga", 0.7527, 0.005, 0.3394], ["Ga", 0.5038, 0.7559, 0.3374], ["Ga", 0.7495, 0.4939, 0.3424], ["As", 0.125, 0.125, 0.2963], ["As", 0.375, 0.375, 0.2963], ["As", 0.125, 0.625, 0.2963], ["As", 0.375, 0.875, 0.2963], ["As", 0.625, 0.125, 0.2963], ["As", 0.875, 0.375, 0.2963], ["As", 0.625, 0.625, 0.2963], ["As", 0.875, 0.875, 0.2963], ["Ga", 0.0, 0.0, 0.254], ["Ga", 0.25, 0.25, 0.254], ["Ga", 0.0, 0.5, 0.254], ["Ga", 0.25, 0.75, 0.254], ["Ga", 0.5, 0.0, 0.254], ["Ga", 0.75, 0.25, 0.254], ["Ga", 0.5, 0.5, 0.254], ["Ga", 0.75, 0.75, 0.254], ["As", 0.125, 0.375, 0.2117], ["As", 0.375, 0.125, 0.2117], ["As", 0.125, 0.875, 0.2117], ["As", 0.375, 0.625, 0.2117], ["As", 0.625, 0.375, 0.2117], ["As", 0.875, 0.125, 0.2117], ["As", 0.625, 0.875, 0.2117], ["As", 0.875, 0.625, 0.2117], ["Ga", 0.0, 0.25, 0.1693], ["Ga", 0.25, 0.0, 0.1693], ["Ga", 0.0, 0.75, 0.1693], ["Ga", 0.25, 0.5, 0.1693], ["Ga", 0.5, 0.25, 0.1693], ["Ga", 0.75, 0.0, 0.1693], ["Ga", 0.5, 0.75, 0.1693], ["Ga", 0.75, 0.5, 0.1693], ["As", 0.125, 0.125, 0.127], ["As", 0.375, 0.375, 0.127], ["As", 0.125, 0.625, 0.127], ["As", 0.375, 0.875, 0.127], ["As", 0.625, 0.125, 0.127], ["As", 0.875, 0.375, 0.127], ["As", 0.625, 0.625, 0.127], ["As", 0.875, 0.875, 0.127], ["Ga", 0.9951, 0.9999, 0.0851], ["Ga", 0.2479, 0.2536, 0.0838], ["Ga", 0.0031, 0.496, 0.0834], ["Ga", 0.2551, 0.7475, 0.0865], ["Ga", 0.4965, 0.9999, 0.0846], ["Ga", 0.7524, 0.2473, 0.0847], ["Ga", 0.4984, 0.5009, 0.0839], ["Ga", 0.749, 0.7539, 0.0837], ["As", 0.1254, 0.3719, 0.0372], ["As", 0.3646, 0.122, 0.0414], ["As", 0.1311, 0.8749, 0.0475], ["As", 0.3703, 0.6267, 0.0408], ["As", 0.6284, 0.3747, 0.0428], ["As", 0.8642, 0.1144, 0.0413], ["As", 0.6226, 0.8823, 0.0419], ["As", 0.885, 0.6302, 0.0418], ["Ga", 0.0046, 0.2221, 0.0011], ["Ga", 0.2229, 0.0069, 0.9999], ["Ga", 0.033, 0.7406, 0.0029], ["Ga", 0.2341, 0.5222, 0.9963], ["Ga", 0.5066, 0.2385, 0.0051], ["Ga", 0.7166, 0.0216, 0.9921], ["Ga", 0.512, 0.742, 0.0013], ["Ga", 0.7442, 0.5172, 0.004], ["O", 0.9639, 0.7629, 0.8221], ["Ta", 0.2466, 0.6881, 0.5641], ["Ti", 0.0926, 0.5999, 0.9166], ["Ti", 0.549, 0.0039, 0.5324], ["O", 0.067, 0.4468, 0.9178], ["O", 0.2057, 0.5822, 0.7056], ["O", 0.3824, 0.836, 0.8696], ["Ta", 0.8328, 0.2496, 0.6365], ["Ta", 0.0039, 0.9879, 0.934], ["O", 0.5743, 0.5481, 0.8903], ["O", 0.487, 0.0484, 0.481], ["O", 0.7643, 0.5071, 0.9485], ["O", 0.0934, 0.6956, 0.5455], ["O", 0.4196, 0.5427, 0.4731], ["Ta", 0.5602, 0.1779, 0.9175], ["Ti", 0.3685, 0.1118, 0.5912], ["Ta", 0.9199, 0.6809, 0.548], ["O", 0.0487, 0.9892, 0.8066], ["O", 0.3492, 0.6336, 0.8002], ["Ta", 0.0737, 0.1938, 0.5702], ["O", 0.2747, 0.4044, 0.6547], ["O", 0.3568, 0.3286, 0.5349], ["Ti", 0.4185, 0.4966, 0.7665], ["O", 0.3306, 0.0222, 0.6348], ["O", 0.7153, 0.0082, 0.535], ["O", 0.4324, 0.8911, 0.7725], ["O", 0.5895, 0.659, 0.4454], ["O", 0.4373, 0.0536, 0.9164], ["Ti", 0.796, 0.7622, 0.6302], ["Ti", 0.7977, 0.4432, 0.7175], ["O", 0.4235, 0.3993, 0.7211], ["Ti", 0.2846, 0.4066, 0.5953], ["O", 0.006, 0.2625, 0.5268], ["Ta", 0.2219, 0.5221, 0.8312], ["O", 0.9542, 0.6635, 0.9024], ["O", 0.6764, 0.6254, 0.6084], ["Ta", 0.3139, 0.9568, 0.9015], ["O", 0.2786, 0.928, 0.9565], ["O", 0.6982, 0.3191, 0.7372], ["O", 0.0468, 0.7819, 0.7393], ["O", 0.9082, 0.6682, 0.6026], ["O", 0.3825, 0.2636, 0.6139], ["O", 0.1162, 0.599, 0.7879], ["O", 0.2375, 0.5844, 0.6148], ["Ta", 0.462, 0.4574, 0.5235], ["O", 0.337, 0.4573, 0.8665], ["O", 0.7345, 0.7432, 0.9138], ["Ti", 0.6259, 0.6433, 0.9348], ["O", 0.5496, 0.834, 0.5184], ["O", 0.6579, 0.0686, 0.8878], ["O", 0.5369, 0.6151, 0.5294], ["O", 0.0377, 0.4382, 0.4643], ["O", 0.753, 0.1457, 0.6759], ["Ta", 0.4243, 0.3328, 0.6702], ["Ta", 0.0735, 0.6191, 0.7366], ["O", 0.2637, 0.8208, 0.5956], ["O", 0.9168, 0.2959, 0.9627], ["O", 0.4657, 0.1827, 0.6928], ["O", 0.4731, 0.2725, 0.8828], ["O", 0.6164, 0.0614, 0.7405], ["Ta", 0.6315, 0.1954, 0.7084], ["O", 0.1324, 0.9446, 0.8966], ["O", 0.2258, 0.1222, 0.5657], ["O", 0.7275, 0.5693, 0.7549], ["Ta", 0.348, 0.3595, 0.9128], ["O", 0.0043, 0.8548, 0.9655], ["O", 0.5533, 0.4347, 0.5743], ["O", 0.3063, 0.4782, 0.9498], ["O", 0.7786, 0.1213, 0.6012], ["O", 0.4878, 0.6188, 0.7274], ["O", 0.5412, 0.47, 0.8015], ["Ti", 0.5387, 0.921, 0.7317], ["O", 0.4835, 0.1468, 0.5478], ["O", 0.1255, 0.6332, 0.9731], ["O", 0.3378, 0.7409, 0.664], ["O", 0.7736, 0.6062, 0.8403], ["O", 0.7034, 0.8527, 0.5935], ["O", 0.4993, 0.8993, 0.6788], ["Ta", 0.8203, 0.956, 0.4858], ["O", 0.9877, 0.2261, 0.6194], ["O", 0.607, 0.1379, 0.9766], ["O", 0.6881, 0.2875, 0.9211], ["O", 0.4683, 0.9665, 0.5819], ["Ta", 0.6113, 0.5773, 0.8376], ["O", 0.7688, 0.3797, 0.6092], ["O", 0.2745, 0.0569, 0.8568], ["O", 0.0195, 0.1347, 0.8955], ["O", 0.6429, 0.8101, 0.7434], ["O", 0.3914, 0.8244, 0.4469], ["O", 0.1227, 0.145, 0.4424], ["O", 0.8151, 0.3287, 0.4709], ["Ta", 0.8382, 0.9775, 0.5818], ["O", 0.8689, 0.3444, 0.6823], ["Ta", 0.612, 0.7286, 0.5621], ["Ti", 0.46, 0.7179, 0.4843], ["Ta", 0.0542, 0.3038, 0.8805], ["Ta", 0.3846, 0.7921, 0.8145], ["O", 0.7696, 0.8218, 0.4625], ["Ta", 0.6281, 0.4694, 0.6226], ["Ti", 0.4337, 0.2217, 0.497], ["O", 0.8884, 0.8983, 0.6282], ["O", 0.9174, 0.5264, 0.5292], ["Ti", 0.8219, 0.3657, 0.9278], ["O", 0.9414, 0.5285, 0.7254], ["O", 0.3267, 0.529, 0.555], ["O", 0.0955, 0.4271, 0.8411], ["O", 0.0877, 0.0898, 0.9761], ["O", 0.6555, 0.9151, 0.9541], ["O", 0.7458, 0.0804, 0.4587], ["O", 0.4989, 0.7298, 0.9457], ["Ta", 0.8549, 0.7421, 0.8636], ["O", 0.6998, 0.5198, 0.6811], ["O", 0.3321, 0.7312, 0.518], ["Ti", 0.0702, 0.8408, 0.7921], ["O", 0.7354, 0.8564, 0.853], ["O", 0.4681, 0.5027, 0.6472], ["O", 0.2131, 0.2719, 0.9086], ["O", 0.1489, 0.6535, 0.4423], ["O", 0.6303, 0.6274, 0.9924], ["O", 0.4472, 0.2823, 0.9554], ["O", 0.2927, 0.428, 0.7865], ["O", 0.1011, 0.2157, 0.8337], ["Ti", 0.1148, 0.0664, 0.8504], ["Ti", 0.9359, 0.3881, 0.4981], ["O", 0.3408, 0.2582, 0.458], ["O", 0.8925, 0.8619, 0.5377], ["O", 0.5454, 0.7192, 0.8247], ["O", 0.5434, 0.3391, 0.4932], ["O", 0.7548, 0.6888, 0.536], ["O", 0.9832, 0.053, 0.5673], ["O", 0.1864, 0.6356, 0.8732], ["O", 0.9696, 0.9722, 0.4673], ["O", 0.908, 0.898, 0.8931], ["Ta", 0.4009, 0.8668, 0.6309], ["Ti", 0.313, 0.5855, 0.6634], ["O", 0.7432, 0.7425, 0.6785], ["Ta", 0.6457, 0.6564, 0.7191], ["O", 0.4849, 0.7482, 0.6], ["O", 0.222, 0.8252, 0.8075], ["O", 0.8409, 0.0355, 0.9455], ["Ta", 0.7381, 0.9342, 0.9067], ["O", 0.597, 0.3228, 0.6579], ["O", 0.1495, 0.3511, 0.584], ["O", 0.8926, 0.3422, 0.8789]]}, "definitions": "The barrier for holes is the channel's valence edge less the insulator's, and that for electrons is the insulator's conduction edge less the channel's. By our own rule, the glass's valence edge passes over one filled level for every 20 anions, which in oxides usually puts it 0.2 to 0.7 eV under the highest, and with nitrogen can put it further. Its conduction edge passes over up to as many empty levels that are spread over fewer than ten atoms.", "run_times": ["r²SCAN and HSE06 on the channel's crystal in our DFT code (8 atoms): 46 s on 16 vCPUs (Intel Xeon).", "melt, quench and vibrations of the glass with PET-MAD, 6 runs (99 atoms): 1,526 to 2,087 s each on 4 vCPUs (AMD EPYC).", "r²SCAN relaxation of the glass in our DFT code, 6 runs (99 atoms): 142 to 1,364 s each on 16 vCPUs (AMD EPYC, Intel Xeon).", "levels of the glass in our DFT code, once with HSE06 and twice with dielectric-dependent PBE0, 6 runs (99 atoms): 264 to 452 s each on 16 vCPUs (AMD EPYC, Intel Xeon).", "melt and quench of the insulator on the channel with PET-MAD, 10 runs (232 atoms): 645 to 1,286 s each on 16 vCPUs (AMD EPYC, Intel Xeon).", "r²SCAN relaxation of the stack in our DFT code, 10 runs (232 atoms): 216 to 870 s each on 16 vCPUs (AMD EPYC, Intel Xeon)."]}